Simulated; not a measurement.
{"formula": "HfZrTiPd4As4", "space_group": "Pm", "property": "band gap", "method": {"name": "HSE06, without phonons or spin–orbit coupling, but for the values that name the coupling", "program": "dft", "known_error": "In our tests HSE06 closed several narrow gaps, of up to 0.3 eV, and an optical one of 0.75 eV. A zero can also be false where the real crystal has a lower symmetry."}, "structure": {"cell": {"a": 6.593, "b": 3.866, "c": 7.635, "beta": 90.94}, "sites": [["Hf", "1a", 0, 0, 0], ["Zr", "1a", 0.4982, 0, 0.1358], ["Ti", "1b", 0.5777, 0.5, 0.5112], ["Pd", "1a", 0.4122, 0, 0.7582], ["Pd", "1a", 0.8998, 0, 0.3844], ["Pd", "1b", 0.1883, 0.5, 0.2622], ["Pd", "1b", 0.6817, 0.5, 0.8817], ["As", "1a", 0.3055, 0, 0.45], ["As", "1a", 0.8101, 0, 0.6927], ["As", "1b", 0.2712, 0.5, 0.9355], ["As", "1b", 0.7854, 0.5, 0.2025]], "relaxed_in": "r²SCAN", "starting_structure": "a calculated one from the Open Quantum Materials Database"}, "values": {"band_gap_eV": 0.0, "band_gap_with_spin_orbit_eV": 0.0}, "ground_state": {"method": "r²SCAN", "program": "dft", "energy_above_hull_meV_per_atom": 29, "band_gap_eV": 0.0, "band_gap_with_spin_orbit_eV": 0.0, "magnetic_order": "none"}, "notes_on_the_results": {"notes": ["The valence and conduction bands overlap, by at least 0.36 eV.", "When HSE06 is made self-consistent with spin–orbit coupling, any gap is still under 0.05 eV."]}, "run_times": {"this_property": ["HSE06 single point with band energies (11 atoms, 72 k-points, bands at 13 k-points): 44 s on 16 vCPUs (AMD EPYC).", "HSE06+SOC single point with band energies (11 atoms, 72 k-points, bands at 2 k-points): 3.9 min on 32 vCPUs (AMD EPYC).", "Together these used 2.3 vCPU-hours."]}}